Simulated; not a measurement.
{"formula": "Ge3Te2Se", "space_group": "C2/m", "property": "relaxed structure and formation energy", "method": {"name": "r²SCAN+rVV10", "program": "dft"}, "notes": ["A learned potential took the relaxation's first steps, and DFT finished it. No distortion of lower symmetry was looked for, except any that an order of spins or orbitals brings, so the crystal may be unstable against one.", "The values with spin–orbit coupling rest on a further run, with no atom moved. All the others leave it out.", "The hull is built from a list of measured and predicted phases of these elements, in the same method. Most of those were relaxed by a learned potential and then loosely by DFT, which in a few left the potential's cell as it was.", "A label such as Ge1 counts that element's sites, in the structure's order.", "The formation energy is relative to diamond Ge, trigonal Te and trigonal Se.", "Its two gaps alone don't show whether spin–orbit coupling has inverted the bands.", "With spin–orbit coupling a gap in r²SCAN+rVV10 is usually too narrow, unless the bands are inverted, so it needn't be nearer the real one than the gap without."], "caution": "Some of these results are doubtful; see the notes after them.", "structure": {"cell": {"a": 7.139, "b": 12.375, "c": 7.133, "beta": 109.54}, "sites": [["Ge", "4i", 0.2383, 0, 0.7408], ["Ge", "8j", 0.2489, 0.1714, 0.2613], ["Te", "2a", 0, 0, 0], ["Te", "2d", 0, 0.5, 0.5], ["Te", "4g", 0, 0.3373, 0], ["Se", "4h", 0, 0.1682, 0.5]], "relaxed_in": "r²SCAN+rVV10", "before_relaxation": {"source": "a calculated one from the Alexandria database", "space_group": "C2/m", "cell": {"a": 7.217, "b": 12.515, "c": 7.214, "beta": 109.55}, "sites": [["Ge", "4i", 0.2365, 0, 0.7383], ["Ge", "8j", 0.2488, 0.1715, 0.2604], ["Te", "2a", 0, 0, 0], ["Te", "2d", 0, 0.5, 0.5], ["Te", "4g", 0, 0.3374, 0], ["Se", "4h", 0, 0.1672, 0.5]]}}, "values": {"formation_energy_eV_per_atom": -0.054, "energy_above_hull_meV_per_atom": 73, "cohesive_energy_eV_per_atom": 3.37, "band_gap_eV": 0.18, "gap_is_direct": true, "least_direct_gap_eV": 0.18, "density_g_per_cm3": 6.17, "volume_Å3_per_atom": 24.74, "magnetic_order": "none", "formation_energy_with_spin_orbit_eV_per_atom": -0.047, "band_gap_with_spin_orbit_eV": 0.06, "least_direct_gap_with_spin_orbit_eV": 0.06, "dimensions_of_bonding": 3, "is_polar": false, "nearest_neighbours_Å": {"Ge–Se": 2.83, "Ge–Te": 2.9}, "neighbours": {"Ge1": "2 Se at 2.87 Å and 4 Te (1 at 2.90, 1 at 2.93 and 2 at 2.94 Å) [GeSe₂Te₄ octahedron, angles 86 to 93°]", "Ge2": "2 Se at 2.83 and 2.84 Å and 4 Te (1 at 2.93, 1 at 2.94 and 2 at 2.99 Å) [GeSe₂Te₄ octahedron, angles 87 to 93°]", "Te1": "6 Ge (2 at 2.90 and 4 at 2.99 Å)", "Te2": "6 Ge at 2.93 Å", "Te3": "6 Ge (4 at 2.94 and 2 at 2.99 Å)", "Se": "6 Ge (2 at 2.83, 2 at 2.84 and 2 at 2.87 Å)"}, "shortest_distances_of_other_pairs_Å": {"Ge–Ge": 3.92}, "lowest_mixture_of_other_formulas": [{"formula": "GeTe", "space_group": "R-3m", "share_of_atoms": 0.667, "formation_energy_eV_per_atom": -0.069, "structure_is_from": "Alexandria"}, {"formula": "GeSe", "space_group": "R-3m", "share_of_atoms": 0.333, "formation_energy_eV_per_atom": -0.242, "structure_is_from": "Alexandria"}], "energy_above_that_mixture_meV_per_atom": 73}, "notes_on_the_results": {"notes": ["With a gap as narrow as this crystal's, r²SCAN+rVV10 can put the wrong valley lowest, as it does in Ge.", "Through its 4 Te and 2 Se, each Ge shares edges with 12 Ge, and corners with 6 Ge (Ge–Se/Te–Ge 176 to 180°).", "Another structure of this formula, one from OQMD in space group P3m1, lies 28 meV per atom below the crystal. That structure has a formation energy of −0.082 eV per atom and 25.8 Å³ per atom, and is listed with 6 atoms in its primitive cell. On its own mesh of k-points, that structure's gap is 0.8 eV in r²SCAN+rVV10 (a full calculation, which looks between those k-points, may find it up to 1 eV narrower, or closed).", "The GeSe in the mixture lies 29 meV per atom below a measured form, which is in space group Pnma (COD 1528768).", "No moments survive from a start with parallel spins.", "The band gap is direct, at Γ. The valence bands are as high at the zone-boundary point k = (0, 1, 0), to within 0.01 eV. Here k is in the reciprocal axes of the conventional cell.", "In r²SCAN+rVV10, a gap as narrow as this crystal's is often half the real one, or less."], "on_the_method": {"known_error": "On compounds with a large volume per atom in our tests, it missed measured formation enthalpies by 0.06 eV per atom and volumes by 1.7% on average. Its competing phases and elements may have used any of our builds. Put on one zero, their energies agreed within 0.13 meV per atom in nine of ten, but about one magnetic run in fifty ended in another state."}}, "run_times": {"relaxation_and_ground_state": ["The learned potential PET-MAD, first guess at the structure, which DFT may not use (12 atoms): 16 s on 4 vCPUs (AMD EPYC).", "r²SCAN+rVV10 single point, 4 runs (12 atoms, 36 k-points): from 8 s (light settings) to 17 s (spin-polarised) on 4 vCPUs (AMD EPYC), summing to 50 s.", "r²SCAN+rVV10 single point (12 atoms, 135 k-points): 9 s on 16 vCPUs (AMD EPYC).", "r²SCAN+rVV10 relaxation (12 atoms, 4×4×4 k-mesh, 7 steps): 14 s on 16 vCPUs (AMD EPYC).", "r²SCAN+rVV10 single point with band energies, 5 runs (12 atoms, 100 k-points): from 5 s (bands at 8 k-points) to 15 s (bands at 150 k-points) on 16 vCPUs, summing to 54 s.", "r²SCAN+rVV10+SOC single point with band energies, 2 runs (12 atoms, 36 k-points): 9 s (bands at 8 k-points) and 21 s (with a search for the band edges over many further k-points) on 16 vCPUs.", "Together these used 33 vCPU-minutes."]}}